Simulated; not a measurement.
{"reaction": "GeCl3(OCH2CF3) → GeCl3 + OCH2CF3", "what": "Loss of OCH2CF3 from trichloro(2,2,2-trifluoroethoxy)germane as a radical, in the gas", "ligands": {"OCH2CF3": "2,2,2-trifluoroethoxo"}, "about": "Each species is calculated as one uncharged molecule in vacuum, in its lowest form found, whatever its form in a real solid, liquid or vapour. Molecules are chosen to fill series, and some have never been made.", "series": ["Loss of OCH2CF3 from MCl3(OCH2CF3) as a radical, in the gas", "Loss of X from GeCl3X as a radical, in the gas"], "method": {"program": "The DFT code, in Gaussian basis sets, with all electrons and scalar relativity (X2C).", "structures": "Shapes, conformers and spins were searched with the learned potential OrbMol-v2. The lowest few of each spin were then relaxed in PBE0-D3(BJ), which also gave the harmonic vibrations. That used x2c-TZVPPall on C and H, and the energies' basis on other atoms.", "energies": "Single points on those structures, each with a search for lower electronic states, in x2c-TZVPPall (quadruple zeta from K on) with added diffuse functions, and with no counterpoise correction. Open shells are unrestricted, and so is a singlet where that lowers it. Each species has the spin that is lowest in ωB97M-V, which is the main method. ωB97M(2) is a double hybrid.", "CCSD(T)": "On restricted Hartree–Fock orbitals, in x2c-TZVPPall, plus MP2's change on going to x2c-QZVPPall with added diffuse functions. Hf to Hg instead have cc-pwCVTZ-PP and cc-pwCVQZ-PP, with core potentials. The valence is correlated, with any shells just under it, and the rest is frozen. It isn't extrapolated to a complete basis.", "thermal_terms": "An ideal gas at 1 bar, of rigid rotors with PBE0-D3(BJ)'s unscaled harmonic vibrations. The entropy of modes under about 100 cm⁻¹ is damped by Grimme's formula. Only one conformer counts, so entropies and free energies of floppy molecules are rough. All the methods share these terms, and the spin–orbit shift.", "charges_and_bond_orders": "Intrinsic charges and spin populations come from the DFT code's own form of intrinsic atomic orbitals, and bond orders are Wiberg–Mayer indices in similar orbitals.", "spin_orbit_coupling": "Only degenerate radicals' first-order lowering is counted, from their PBE0 orbitals, or for a free atom from the DFT code's built-in PBE atom."}, "check_against_measurements": "This reaction counts as unchecked, as the check had too few cases like it. On 36 measured main-group bond enthalpies (nearly all to H, halogens or alkyls, and none of them to Ga or In), ωB97M-V is off by a mean of 10 kJ/mol (3.1%), and passes the marks that were set beforehand.", "check_of_the_search": "Of 139 random reactions that were searched again, with 2.5 times the effort and other random starts, 0 of 263 species and 2 of 32 saddles came out over 4 kJ/mol lower. The largest fall in a barrier was 41 kJ/mol (13%). The reaction enthalpies moved by a mean of 0.1 kJ/mol (0.04%). That leaves out 1 whose repeat hadn't ended.", "products_less_reactants": {"enthalpy_at_298_K_kJ_per_mol": {"ωB97M-V": 349.9, "PBE0-D3(BJ)": 331.6, "r²SCAN-D4": 326.1, "ωB97M(2)": 367.2, "CCSD(T)": 371.3}, "agreement": "The 5 values agree on its sign. They span 45 kJ/mol, or 13% of ωB97M-V's.", "its_parts_kJ_per_mol": {"ωB97M-V electronic energy": 363.5, "spin–orbit shift": 0.0, "PBE0-D3(BJ) zero-point energy": -14.7, "heating to 298 K": 1.0}, "PBE0-D3(BJ)_entropy_at_298_K_J_per_mol_K": 193, "ωB97M-V_Gibbs_energy_at_1_bar_kJ_per_mol": {"298 K": 292, "500 K": 251, "700 K": 209}, "D3(BJ)_dispersion's_part_of_PBE0's_value_kJ_per_mol": 12.7}, "the_broken_bond_in_PBE0-D3(BJ)": {"ligand": "OCH2CF3", "distances_Å": {"Ge–O": 1.751}, "bond_order": 0.77, "relaxed_force_constant_N_per_m": 393, "ligand's_intrinsic_charge_e": -0.4, "ligand's_Bader_charge_e": -0.61, "electronic_energy_to_part_the_unrelaxed_fragments_kJ_per_mol": 354, "their_relaxation_afterwards_kJ_per_mol": {"the rest": -4, "the ligand": -6}}, "ceilings_on_the_rate": {"method": "A rough ceiling, as no path was searched: the equilibrium constant, times the rate at which the two products would rejoin if every collision of hard spheres 5 Å across did so, and at most kT/h. A barrier to rejoining, a change of spin or the need to line up makes the real rate lower, perhaps by powers of ten. It's the forward rate alone, in the high-pressure limit, so a small molecule at a reactor's pressure can be far slower, and a surface far faster. The rates aren't checked against measurements, and an error of 10 kJ/mol changes one 8-fold at 300 °C. The methods share their entropies, whose error can be tenfold too, and isn't in the spread.", "200 °C": {"log10_of_the_rate_per_s": {"ωB97M-V": -18.6, "PBE0-D3(BJ)": -16.6, "r²SCAN-D4": -16.0, "ωB97M(2)": -20.5, "CCSD(T)": -21.0}, "spread_across_methods_in_powers_of_ten": 5.0, "in_ωB97M-V": {"set_by": "the products' parting", "ΔH_kJ_per_mol": 349, "log10_of_the_prefactor_of_exp(−ΔH/RT)_per_s": 19.9}}, "300 °C": {"log10_of_the_rate_per_s": {"ωB97M-V": -11.8, "PBE0-D3(BJ)": -10.2, "r²SCAN-D4": -9.7, "ωB97M(2)": -13.4, "CCSD(T)": -13.8}, "spread_across_methods_in_powers_of_ten": 4.1, "in_ωB97M-V": {"set_by": "the products' parting", "ΔH_kJ_per_mol": 348, "log10_of_the_prefactor_of_exp(−ΔH/RT)_per_s": 19.9}}, "400 °C": {"log10_of_the_rate_per_s": {"ωB97M-V": -7.1, "PBE0-D3(BJ)": -5.6, "r²SCAN-D4": -5.2, "ωB97M(2)": -8.4, "CCSD(T)": -8.7}, "spread_across_methods_in_powers_of_ten": 3.5, "in_ωB97M-V": {"set_by": "the products' parting", "ΔH_kJ_per_mol": 347, "log10_of_the_prefactor_of_exp(−ΔH/RT)_per_s": 19.8}}}, "species": [{"species": "GeCl3(OCH2CF3)", "name": "trichloro(2,2,2-trifluoroethoxy)germane", "formula": "C2H2Cl3F3GeO", "spin": "singlet", "starts_relaxed": {"by the learned potential": 24, "by DFT, until clearly higher": 3}, "in_PBE0-D3(BJ)": {"bonds_to_the_centre": [{"ligand": "Cl", "count": 1, "distances_Å": {"Ge–Cl": 2.12}, "bond_order": 0.88, "relaxed_force_constant_N_per_m": 266, "ligand's_intrinsic_charge_e": -0.28}, {"ligand": "Cl", "count": 2, "distances_Å": {"Ge–Cl": 2.109}, "bond_order": 0.91, "relaxed_force_constant_N_per_m": 279, "ligand's_intrinsic_charge_e": -0.26}, {"ligand": "OCH2CF3", "count": 1, "distances_Å": {"Ge–O": 1.751}, "bond_order": 0.77, "relaxed_force_constant_N_per_m": 393, "ligand's_intrinsic_charge_e": -0.4}], "angles_degrees": {"Cl–Ge–Cl": [109, 110], "Cl–Ge–O": [106, 110, 111]}, "centre's_charge_e": {"intrinsic": 1.19, "Bader": 2.13}, "dipole_moment_D": 1.64, "highest_filled_level_eV": -9.4, "orbital_gap_eV": 7.27, "zero_point_energy_kJ_per_mol": 137.6, "entropy_at_298_K_J_per_mol_K": 466, "strongest_harmonic_infrared_bands_[cm⁻¹,km/mol]": [[460, 177], [1151, 243], [1195, 263], [1205, 162], [1330, 106]], "atoms_Å": "Ge 0.000 0.000 0.000; Cl 0.100 1.838 -1.051; Cl -1.930 -0.279 0.804; Cl 0.451 -1.609 -1.287; F 0.831 0.805 3.921; C 1.017 1.681 2.935; F -0.192 2.081 2.517; F 1.650 2.746 3.440; C 1.827 1.100 1.794; O 1.221 -0.040 1.255; H 2.799 0.804 2.192; H 1.975 1.895 1.058"}}, {"species": "GeCl3", "name": "germanium trichloride", "formula": "Cl3Ge", "spin": "doublet", "⟨S²⟩_in_ωB97M-V": 0.754, "starts_relaxed": {"by the learned potential": 16, "by DFT, until clearly higher": 3}, "in_PBE0-D3(BJ)": {"bonds_to_the_centre": [{"ligand": "Cl", "count": 3, "distances_Å": {"Ge–Cl": 2.149}, "bond_order": 0.96, "relaxed_force_constant_N_per_m": 230, "ligand's_intrinsic_charge_e": -0.26}], "angles_degrees": {"Cl–Ge–Cl": [109]}, "centre's_charge_e": {"intrinsic": 0.78, "Bader": 1.49}, "centre's_intrinsic_spin_population": 0.59, "dipole_moment_D": 1.15, "highest_filled_level_eV": -7.64, "orbital_gap_eV": 2.95, "zero_point_energy_kJ_per_mol": 9.8, "entropy_at_298_K_J_per_mol_K": 336, "strongest_harmonic_infrared_bands_[cm⁻¹,km/mol]": [[128, 3], [162, 4], [379, 9], [418, 183]], "atoms_Å": "Ge 0.000 0.000 0.000; Cl 1.586 -1.138 -0.899; Cl 0.638 2.044 0.179; Cl -0.378 -0.783 1.965"}}, {"species": "OCH2CF3", "name": "2,2,2-trifluoroethoxyl radical", "formula": "C2H2F3O", "smiles": "[O]CC(F)(F)F", "spin": "doublet", "⟨S²⟩_in_ωB97M-V": 0.754}], "run_times": ["search over shapes, conformers and spins, with the learned potential OrbMol-v2, 3 runs (4 to 12 atoms): 15 to 37 s each on 4 vCPUs (AMD EPYC, Intel Xeon).", "PBE0-D3(BJ) relaxations and vibrations, in the DFT code (12 atoms): 313 s on 8 vCPUs (AMD EPYC).", "single points in four functionals, with PBE0's charges and bond orders, in the DFT code (12 atoms): 128 s on 8 vCPUs (AMD EPYC).", "PBE0-D3(BJ) relaxations and vibrations, in the DFT code, 2 runs (4 to 8 atoms): 200 to 241 s each on 4 vCPUs (AMD EPYC).", "single points in four functionals, with PBE0's charges and bond orders, in the DFT code, 2 runs (4 to 8 atoms): 41 to 88 s each on 4 vCPUs (AMD EPYC).", "CCSD(T) in a triple-zeta basis, and MP2 in a quadruple-zeta one, in the DFT code (12 atoms): 534 s on 16 vCPUs (AMD EPYC).", "CCSD(T) in a triple-zeta basis, and MP2 in a quadruple-zeta one, in the DFT code, 2 runs (4 to 8 atoms): 48 to 290 s each on 8 vCPUs (AMD EPYC).", "PBE0-D3(BJ) single points of the two unrelaxed fragments, in the DFT code (8 atoms): 13 s on 4 vCPUs (AMD EPYC)."]}